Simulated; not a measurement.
{"formula": "HfRhIrAl", "space_group": "F-43m", "property": "orbital make-up of the electronic states", "method": {"name": "r²SCAN, with Löwdin's projections of the states", "program": "our DFT code", "known_error": "In our tests on 61 crystals, our DFT code and VASP agreed within 0.05 eV on a centre and 1 point on a share nine times in ten, but another choice of orbitals often changes a share by 10 to 60% of itself, and typically moves a centre by 0.1 eV, or by 0.3 for an early metal's d and 0.7 for a metal's p."}, "notes": ["Our DFT code projects the states on free atoms' orbitals, made orthogonal by Löwdin's method, and our own script averages over energy, so counts and shares are approximate.", "A shell's centre is the mean energy of the middle 80% of its filled states, over all its element's atoms, and its marks are the means around their 10% and 90% points. Its count includes its share of the bonds, so a formally empty shell has one too.", "Energies are from the Fermi level, and states are counted down to −12 eV, or −17 for Hf 5d and Al 3p. A shell may have gaps between its marks, so its centre is a mean and needn't be a level. Weight in a distant band can pull a mark far out, and the centre too.", "Densities of states are of both spins, and are converged to about 5%, except beside narrow peaks and in dips. Those at the Fermi level are averaged over about 0.1 eV, so beside a steep edge they take in its tail.", "The rest of the states lies in shells that aren't named, such as most elements' outer s, or in no orbital, as between the atoms. Most metals' empty p shells aren't projected on, so their neighbours' counts and shares take in part of that weight.", "These states are calculated without spin–orbit coupling, which would split Hf 5d and Ir 5d."], "caution": "The crystal's structure or ground state is in some doubt; see the notes after the results.", "structure": {"cell": {"a": 6.282}, "sites": [["Hf", "4a", 0, 0, 0], ["Rh", "4c", 0.25, 0.25, 0.25], ["Ir", "4d", 0.75, 0.75, 0.75], ["Al", "4b", 0.5, 0.5, 0.5]], "relaxed_in": "r²SCAN", "starting_structure": "a calculated one from the Alexandria database"}, "values": {"filled_shells": {"Hf 5d": {"electrons_per_atom": 2.9, "centre_eV": -3.96, "lower_mark_eV": -6.6, "upper_mark_eV": -1.4}, "Rh 4d": {"electrons_per_atom": 8.4, "centre_eV": -3.41, "lower_mark_eV": -5.4, "upper_mark_eV": -1.7}, "Ir 5d": {"electrons_per_atom": 8.0, "centre_eV": -3.73, "lower_mark_eV": -5.5, "upper_mark_eV": -2.0}, "Al 3p": {"electrons_per_atom": 2.2, "centre_eV": -4.36, "lower_mark_eV": -6.8, "upper_mark_eV": -1.4}}, "states_at_the_fermi_level_per_eV_per_atom": 0.65, "mean_states_per_eV_per_atom_in_ranges_from_the_fermi_level": {"−1.5 to 0 eV": 0.24, "−0.3 to 0 eV": 0.57, "0 to 0.3 eV": 0.61, "0 to 1.5 eV": 0.56}, "shares_at_the_fermi_level_percent": {"Rh 4d": 41, "Ir 5d": 23, "Hf 5d": 14, "Al 3p": 11, "the rest": 10}, "states_at_the_fermi_level_per_eV_per_atom_of_its_element": {"Hf 5d": 0.37, "Rh 4d": 1.08, "Ir 5d": 0.61, "Al 3p": 0.28}}, "ground_state": {"method": "r²SCAN", "program": "our DFT code", "energy_above_hull_meV_per_atom": 49, "magnetic_order": "ferromagnetic", "kind_of_order_is_decided_in_this_method": false}, "notes_on_the_results": {"notes": ["Within 1.5 eV of the Fermi level the density of states, per eV and atom and averaged over about 0.1 eV, is highest (0.67) at +0.05 eV. Within 1.5 eV of the Fermi level it is lowest (0.034) at −0.85 eV.", "The remaining notes are on the crystal's structure and ground state.", "The magnetic order is undecided, since the lowest states are too close to rank with confidence. DFT often gives a metal weak moments that the real one lacks, so this one's may not be real."]}, "run_times": {"this_property": ["Our DFT code, r²SCAN single point with density of states (4 atoms, 10×10×10 k-mesh, 18×18×18 k-mesh for the density of states, spin-polarised): 81 s on 4 vCPUs (Intel Xeon)."]}}